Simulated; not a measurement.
{"formula": "BeGeN2", "space_group": "I-42d", "property": "piezoelectric response", "method": {"name": "r²SCAN, from the Berry phases and stresses of strained cells, the Born charges and the vibrations at Γ, at 0 K", "program": "dft", "known_error": "In our tests of r²SCAN on three crystals like wurtzite, d₃₃ was 2 to 20% from the measured one, and a soft crystal's coefficients, or those whose electrons' and atoms' parts largely cancel, can be much further off."}, "notes": ["The coefficients are the independent ones of one domain, in Voigt's notation, with x along a and y in the plane of a and b. e is for a held strain, and d for a free crystal.", "The remaining notes are on the crystal's structure and ground state.", "The gap in r²SCAN is typically 20 to 30% too narrow, by our tests."], "caution": "Some of these results are doubtful; see the notes after them.", "values": {"largest_longitudinal_e_C_per_m2": 0.08, "largest_longitudinal_d_pC_per_N": 0.2, "largest_shear_d_pC_per_N": 0.5, "size_of_hydrostatic_d_pC_per_N": 0.0, "largest_longitudinal_g_mV_m_per_N": 2.3, "largest_thickness_coupling_k2_percent": 0.0, "largest_shear_thickness_coupling_k2_percent": 0.1, "largest_clamped_film_e31f_C_per_m2": 0.11, "largest_harvesting_figure_GPa": 0.1, "e_C_per_m2": {"e14": -0.11, "e36": 0.01}, "d_pC_per_N": {"d14": -0.5, "d36": 0.1}, "elastic_constants_GPa": {"C11": 337, "C12": 142, "C13": 142, "C33": 362, "C44": 207, "C66": 205}}, "structure": {"cell": {"a": 4.177, "c": 8.429}, "sites": [["Be", "4a", 0, 0, 0], ["Ge", "4b", 0, 0, 0.5], ["N", "8d", 0.2321, 0.25, 0.125]], "relaxed_in": "r²SCAN", "starting_structure": "a calculated one from the Alexandria database"}, "ground_state": {"method": "r²SCAN", "program": "dft", "energy_above_hull_meV_per_atom": 0, "magnetic_order": "none"}, "notes_on_the_results": {"notes": ["The longitudinal e is largest in size along (x, y, z) = (0.58, 0.58, 0.58), at −0.08 C/m². Of that, −0.94 comes from the electrons with the atoms held, and +0.86 from the atoms' shifts.", "A plate's most nearly longitudinal thickness vibration has a coupling k² of under 0.1%, however the plate is cut. A shear thickness vibration's k² is up to 0.1%, with the normal along the lattice's [110]. Its motion is along (x, y, z) = (0.00, 0.00, 1.00), with an e of 0.11 C/m² in size and a stiffness at zero field of 207 GPa. The static permittivity along that normal is 8.9.", "In a film that its substrate holds in the plane, the transverse coefficient e₃₁,f, which is the charge on its faces for a stretch in the plane, is up to 0.11 C/m² in size, with the film's normal along a. With that normal, e₃₁,f is −0.11 C/m² for a stretch along (x, y, z) = (0.00, 0.71, 0.71), against +0.11 for one across that. Of the −0.11, −0.80 comes from the electrons with the atoms held, and +0.69 from the atoms' shifts, to which the vibration at 741 cm⁻¹ (83% N and 12% Be, by kinetic energy) gives +0.39. The harvesting figure e₃₁,f²/ε is up to 0.1 GPa, with the normal along a, where the film's relative permittivity is 8.9.", "In size, the largest longitudinal d is 0.2 pC/N, along (x, y, z) = (0.58, 0.58, 0.58). The largest voltage coefficient g of a plate with electrodes on its faces, which is d over the free crystal's permittivity, both along its normal, is 2.3 mV m/N, along (x, y, z) = (0.58, 0.58, 0.57). The largest shear coefficient of any cut is 0.5 pC/N in size, with the field along a, and the shear in the plane normal to the field. The crystal isn't polar, so an equal pressure on all sides gives no polarisation.", "The electrons' and the atoms' parts largely cancel, so e and the figures that follow from it are rough."]}, "run_times": {"this_property": ["r²SCAN DFPT Γ-point phonons, permittivity and Born charges with their ground state (8 atoms, 128 k-points, further k-points of its own for the field's response): 21 s on 4 vCPUs (AMD EPYC).", "r²SCAN single point with Berry-phase polarisation, 5 runs (8 atoms, 6×6×6 k-mesh): 7 to 11 s each on 4 vCPUs (AMD EPYC), summing to 44 s.", "Together these used 4.3 vCPU-minutes."]}}